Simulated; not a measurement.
{"formula": "GdSBr", "space_group": "P2_1/c", "property": "magnetic ordering temperature, exchange couplings and magnons", "method": {"name": "r²SCAN+rVV10 fit to collinear orders' energies, with a classical Monte Carlo", "program": "The DFT code and UppASD 6.0.2", "known_error": "Our tests had too few crystals with such spins to give its error."}, "notes": ["These values belong to the calculated collinear order, which may well not be the real one, and another order would have others.", "The couplings are from the energies of collinear orders, with the relaxed crystal held. 26 runs were made, in cells of up to 24 atoms. The k-meshes have 16 to 36 points.", "The model leaves out anisotropy, which can hold a collinear order against a small gain.", "The Curie–Weiss temperature is much rougher than an ordering temperature, and can have the wrong sign where couplings compete.", "A coupling's neighbours are the number of such pairs that an atom of its first site has, on average.", "With the same couplings, quantum spins S would have mean-field and Curie–Weiss temperatures (S + 1)/S times as large as these classical ones.", "The model leaves out the spins' dipolar energy, which matters where they order at a few kelvin.", "The remaining notes are on the crystal's structure and ground state.", "The gap in r²SCAN+rVV10 is typically 20 to 30% too narrow, by our tests.", "r²SCAN+rVV10 can choose the wrong magnetic order, or give one to a crystal that really has none."], "caution": "Some of these results are doubtful; see the notes after them.", "values": {"neel_temperature_K": null, "mean_field_temperature_K": null, "curie_weiss_temperature_K": -7.2, "model_keeps_the_order": false, "magnon_bandwidth_meV": null, "mean_spins_with_what_they_induce_μB": {"Gd": 7.0}, "chief_couplings": [{"pair": "Gd–Gd", "distance_Å": 4.07, "neighbours": 1, "spins": "opposed", "J_meV": -0.76}, {"pair": "Gd–Gd", "distance_Å": 4.23, "neighbours": 2, "spins": "parallel", "J_meV": -0.14}, {"pair": "Gd–Gd", "distance_Å": 4.32, "neighbours": 1, "spins": "opposed", "J_meV": -0.14}, {"pair": "Gd–Gd", "distance_Å": 4.5, "neighbours": 2, "spins": "opposed", "J_meV": 0.14}, {"pair": "Gd–Gd", "distance_Å": 4.82, "neighbours": 1, "spins": "opposed", "J_meV": 0.08}, {"pair": "Gd–Gd", "distance_Å": 5.23, "neighbours": 2, "spins": "opposed", "J_meV": -0.41}, {"pair": "Gd–Gd", "distance_Å": 5.65, "neighbours": 2, "spins": "parallel", "J_meV": -0.07}, {"pair": "Gd–Gd", "distance_Å": 6.78, "neighbours": 2, "spins": "parallel", "J_meV": -0.03}, {"pair": "Gd–Gd", "distance_Å": 6.78, "neighbours": 2, "spins": "parallel", "J_meV": 0.02}, {"pair": "Gd–Gd", "distance_Å": 6.93, "neighbours": 2, "spins": "parallel", "J_meV": -0.02}, {"pair": "Gd–Gd", "distance_Å": 7.67, "neighbours": 2, "spins": "opposed", "J_meV": -0.02}, {"pair": "Gd–Gd", "distance_Å": 7.86, "neighbours": 2, "spins": "parallel", "J_meV": 0.01}]}, "structure": {"cell": {"a": 6.783, "b": 6.93, "c": 6.786, "beta": 99.21}, "sites": [["Gd", "4e", 0.1803, 0.0372, 0.2903], ["S", "4e", 0.0577, 0.7393, 0.5077], ["Br", "4e", 0.4161, 0.117, 0.7126]], "relaxed_in": "r²SCAN+rVV10", "starting_structure": "a calculated one from the Materials Project"}, "ground_state": {"method": "r²SCAN+rVV10", "program": "dft", "energy_above_hull_meV_per_atom": 0, "magnetic_order": "antiferromagnetic", "kind_of_order_is_decided_in_this_method": false}, "notes_on_the_results": {"notes": ["They are fitted to E = −Σ J e·e over pairs of unit vectors, so a positive J favours parallel spins. There are 16 couplings, out to 7.9 Å, which take in those of longer bonds. Of the couplings, 4 are too small to tell from none, and taken as none. The fit misses the energies by 0.01 meV per spin, where those energies span 1.5 meV per spin. One of the orders lies 0.13 meV per spin below the calculated order.", "All of one atom's couplings add up to: Gd +0.92 meV. In such a sum each counts as positive where it favours this order. In the model, parallel spins lie 1.4 meV per spin above this order, with the structure held.", "Cooled in UppASD, the model ends in a spiral or canted state, 0.27 meV per spin below this order. That gain is 36.7% of the cooled state's energy. In that state the Gd–Gd pairs at 4.07 Å that are opposed in this order have a mean cosine of −0.70, and the Gd–Gd pairs at 4.50 Å that are opposed in this order have a mean cosine of +0.55.", "In a classical Monte Carlo (UppASD) the cooled state orders at 2.3 K, against 5.7 K in mean field. Since that state isn't the collinear order that was calculated, neither of its temperatures is given as a value.", "The remaining notes are on the crystal's structure and ground state.", "The magnetic order is undecided, since the lowest states are too close to rank with confidence."]}, "run_times": {"this_property": ["r²SCAN+rVV10 single point, 3 runs (12 atoms, 36 k-points, spin-polarised): 25 to 37 s each on 4 vCPUs (Intel Xeon), summing to 99 s.", "r²SCAN+rVV10 single point, 23 runs (spin-polarised): from 9 s to 29 s (both of those: 24 atoms, 16 k-points) on 16 vCPUs, summing to 6.1 min.", "UppASD, classical Heisenberg Monte Carlo temperature scan with the model's ground state (4 spins and 42 couplings per cell, supercells of some thousands of spins): 31 s on 16 vCPUs (AMD EPYC).", "Together these used 1.9 vCPU-hours."]}}